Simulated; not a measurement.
{"formula": "CdRh2O4", "space_group": "Fd-3m", "property": "surface energy and band edges", "of": {"face": "(1 0 0)", "termination": "half a plane of Cd, with 2 O at 0.94 Å beneath it as cut"}, "method": {"name": "r²SCAN on a slab, with HSE06 for the band edges that are marked so", "program": "dft", "known_error": "In our tests on ten faces, ionisation energies were on average 0.4 eV off in HSE06 and 0.8 in r²SCAN, and up to 1.1 and 1.7 too low (MgO), and seven faces' affinities 0.3 and 0.4 eV off on average, and up to 0.9 and 1.2; the surface energy is untested."}, "notes": ["The band edges are the crystal's own, and leave out the face's states in the gap.", "The cut leaves half of one plane on each side, and a face that ends in a whole plane can have very different values.", "The cut breaks 10.3 Rh–O (2.05 Å) and 5.2 Cd–O (2.18 Å) bonds per nm², for the two new faces together.", "The slab is bare and stoichiometric. A learned potential (PET-OMat) chose its cut and starting positions, from which r²SCAN relaxed it, with its middle held. A reconstruction may have been missed.", "The remaining notes are on the crystal's structure and ground state.", "The gap of an oxide of Zn, Cd, In or tetravalent Sn in r²SCAN is often half the real one."], "caution": "Some of these results are doubtful; see the notes after them.", "structure": {"origin_choice": 2, "cell": {"a": 8.795}, "sites": [["Cd", "8a", 0.125, 0.125, 0.125], ["Rh", "16d", 0.5, 0.5, 0.5], ["O", "32e", 0.2679, 0.2679, 0.2679]], "relaxed_in": "r²SCAN", "starting_structure": "a measured one from the Crystallography Open Database", "slab": {"atoms": 140, "thickness_A": 22.0, "surface_cell": {"a": 8.8, "b": 8.8, "gamma": 90.0}}}, "values": {"surface_energy_J_per_m2": 1.66, "ionisation_energy_eV": 4.62, "electron_affinity_eV": 3.36, "ionisation_energy_hse06_eV": 5.37, "electron_affinity_hse06_eV": 2.61, "gap_at_face_eV": 0.47, "filled_surface_states_above_valence_top_eV": 0.43, "empty_surface_states_below_conduction_bottom_eV": 0.36, "tensile_surface_stress_averaged_over_directions_N_per_m": -0.5, "outer_atoms_move_out_from_slab_middle_A": {"Cd": -0.6}}, "ground_state": {"method": "r²SCAN", "program": "dft", "energy_above_hull_meV_per_atom": 0, "magnetic_order": "none"}, "notes_on_the_results": {"notes": ["Another cut of this face, which the learned potential puts about as low or lower, wasn't calculated to the end or failed a check."]}, "run_times": {"this_property": ["The learned potential PET-OMat, first guess at the structure, which DFT may not use (14 atoms): 12 s on 4 vCPUs (AMD EPYC).", "The learned potential PET-OMat, screening and relaxations of candidate slabs, 3 runs (at most 128 atoms): from 2.6 min (1 face) to 7.6 min (7 faces) on 16 vCPUs (AMD EPYC), summing to 13 min.", "r²SCAN single point, 18 runs: from 14 s (56 atoms, 16 k-points, cell with vacuum) to 7.7 min (168 atoms, 35 k-points, cell with vacuum) on 16 vCPUs, summing to 35 min.", "r²SCAN single point, 8 runs: from 7 s (14 atoms, 80 k-points) to 89 s (14 atoms, 1,323 k-points) on 4 vCPUs, summing to 4.7 min.", "r²SCAN relaxation in a fixed cell, 8 runs (cell with vacuum): from 37 s (84 atoms, 4 k-points, 10 steps) to 3.0 min (168 atoms, 15 k-points, 5 steps) on 16 vCPUs (AMD EPYC), summing to 11 min.", "r²SCAN single point with band energies, 3 runs (cell with vacuum): from 4.0 min (140 atoms, 16 k-points, bands at 16 k-points) to 12 min (168 atoms, 35 k-points, bands at 14 k-points) on 16 vCPUs (Intel Xeon), summing to 23 min.", "r²SCAN single point with band energies, 2 runs (14 atoms, bands at 1 k-point): 7 s (4×4×4 k-mesh) and 8 s (5×5×5 k-mesh) on 4 vCPUs (Intel Xeon).", "HSE06 single point with band energies (14 atoms, 5×5×5 k-mesh, bands at 2 k-points): 20 s on 16 vCPUs (AMD EPYC).", "HSE06 single point, 2 runs (84 atoms, cell with vacuum): 2.2 min (4 k-points) and 11 min (8 k-points) on 16 vCPUs.", "Together these used 26 vCPU-hours.", "These runs were for 7 cuts of its faces together."]}}